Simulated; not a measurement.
{"series": "Core levels after adsorption of OHx on bare α-Al₂O₃(0001)", "what_changes": "the number of H", "about": "These values are gathered from the members' own records, and the series may have further members that aren't given here. A pair of members is compared in the methods that have both. The methods disagree on it if two put it in opposite orders, each by more than any stated margin, and it's otherwise too close to tell if one is within that margin. Signs are counted likewise. A percentage is null where the mean size is within the margin. Agreement between methods doesn't show that they're right.", "quantities": [{"quantity": "O 1s binding energy from the clean face's vacuum level, in eV", "methods_and_checks": ["Plane-wave PAW DFT in VASP 6.6.1, as the difference of total energies with and without a core hole, corrected on a surface for the hole's periodic images. Each functional takes the same structure, which r²SCAN+rVV10 in our DFT code relaxed, mostly from a learned potential's proposal. Each element's binding energies are tied to one measured line, so the functionals' agreement on their size shows little, and it's their changes between members that test them. The runs have a frozen core, and on our test molecules r²SCAN's 2p shifts of Al, Si, P and S were on average 6 to 7% larger than all-electron PySCF's, by up to 0.6 eV, and some metals' were off by as large a share or more. A small shift whose initial- and final-state parts nearly cancel can be off by a larger one. A member with unlike atoms of an element gives the sort that its note names. Unless the quantity names an element, that atom can be of another element from one member to the next, as the one that binds comes first. Outside metals each face has its own zero, its vacuum level, so a change of binding energy between faces includes that of their potentials, and spectra wouldn't show it as it stands. Members can differ in their site and coverage, and their own records have the known errors."], "members": [{"member": "O", "note": "1s of O, bonded to O and Al of the surface; its own record has a doubt. Its energy was slow to settle, probably as electrons drifted into a level that the hole pulls down, so every functional's value may include some or all of that transfer.", "HSE06": 536.92, "PBEsol": 536.45}, {"member": "H2O", "note": "1s of O in H2O, bonded to 2 H, and to Al of the surface", "r²SCAN": 541.04, "HSE06": 541.05, "PBEsol": 540.9}]}, {"quantity": "shift from the substrate's own line, of a surface atom that the species has changed, in eV", "methods_and_checks": ["Plane-wave PAW DFT in VASP 6.6.1, as the difference of total energies with and without a core hole, corrected on a surface for the hole's periodic images. Each functional takes the same structure, which r²SCAN+rVV10 in our DFT code relaxed, mostly from a learned potential's proposal. Each element's binding energies are tied to one measured line, so the functionals' agreement on their size shows little, and it's their changes between members that test them. The runs have a frozen core, and on our test molecules r²SCAN's 2p shifts of Al, Si, P and S were on average 6 to 7% larger than all-electron PySCF's, by up to 0.6 eV, and some metals' were off by as large a share or more. A small shift whose initial- and final-state parts nearly cancel can be off by a larger one. A member with unlike atoms of an element gives the sort that its note names. Unless the quantity names an element, that atom can be of another element from one member to the next, as the one that binds comes first. Outside metals each face has its own zero, its vacuum level, so a change of binding energy between faces includes that of their potentials, and spectra wouldn't show it as it stands. Members can differ in their site and coverage, and their own records have the known errors."], "members": [{"member": "O", "note": "1s of surface O bonded to 3 Al, and to O of the species; its own record has a doubt. Its energy was slow to settle, probably as electrons drifted into a level that the hole pulls down, so every functional's value may include some or all of that transfer.", "r²SCAN": 2.42, "HSE06": 2.56, "PBEsol": 2.45}, {"member": "H2O", "note": "2p3/2 of surface Al bonded to 3 O, and to O of the species", "r²SCAN": 0.1, "HSE06": 0.16, "PBEsol": 0.21}], "agreement": {"margin": 0.1, "all methods": {"on_each_member's_sign": {"agree": 1, "disagree": 0, "too_close_to_tell": 1}, "on_each_pair's_order": {"agree": 1, "disagree": 0}}, "HSE06 against r²SCAN": {"on_each_member's_sign": {"agree": 1, "disagree": 0, "too_close_to_tell": 1}, "on_each_pair's_order": {"agree": 1, "disagree": 0}, "mean_difference": 0.1, "mean_absolute_difference_as_percent_of_the_mean_size": 7.9, "mean_absolute_difference_in_changes_between_members_as_percent_of_their_mean_size": 3.4}, "PBEsol against r²SCAN": {"on_each_member's_sign": {"agree": 1, "disagree": 0, "too_close_to_tell": 1}, "on_each_pair's_order": {"agree": 1, "disagree": 0}, "mean_difference": 0.07, "mean_absolute_difference_as_percent_of_the_mean_size": 5.6, "mean_absolute_difference_in_changes_between_members_as_percent_of_their_mean_size": 3.4}}}]}